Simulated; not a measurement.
{"fragment": "Hf(NH3)Cp2", "formula": "HfC10H13N", "abbreviations": {"Cp": "cyclopentadienyl, C5H5"}, "face": "HfN(100)", "about": "Part of a network of reactions for the thermal atomic layer deposition of HfN on itself. The slab was cut from the crystal at rev-vdW-DF2's lattice (a = 4.529 Å), and is 6.9 Å thick, with its lowest 50% of atoms held and Hf and N outermost. In rev-vdW-DF2 it had the lowest surface energy of 6 endings with the film's own formula, of 6 low-index faces that aren't polar, each in its smallest cell. In rev-vdW-DF2's tests of this slab with Cl, CO and an adatom, a finer k-mesh than the energies' moved an energy of adsorption by up to 0.02 eV (1.1%), a wider cell (where the site was the same) by 0.01 eV (0.6%), and more held layers by 0.07 eV (3.0%), where the percentages are of those energies' mean size. Its low work function can bring the program's warning of density in the vacuum, but 7.5 Å more vacuum moved the energies of NH₃, NH₂ and Br by at most 0.001 eV (0.1% of their binding). Vibrations are taken on a rigid slab, so by the reduced mass the stretch of a bond to one of its N, other than H's, can be a quarter or more too low.", "method": "Plane-wave PAW DFT. rev-vdW-DF2 made the structures and vibrations, from starts that learned potentials proposed, and r²SCAN+rVV10, optB88-vdW and RPBE are single points on those structures. optB88-vdW is close kin to rev-vdW-DF2, so their agreement shows little, and RPBE has no dispersion, so it binds large fragments too weakly. A star marks what is adsorbed. Each fragment is alone in its cell on a clean face, where a film that grows is crowded and rough. Energies are electronic, with no zero-point energy unless they say so. The slab is Hf60N60, with its lowest 60 atoms held, in a cell of 1.54 nm² by 27.5 Å, with a dipole correction. Its k-mesh is 2×2 shifted for structures and 3×3 shifted for energies, which are extrapolated from a Gaussian smearing of 0.2 eV. Each energy had a search for lower electronic states. rev-vdW-DF2's also tested for a magnet, and the other methods have spin only where it found one. Free molecules and solids were relaxed in rev-vdW-DF2 too, in cells and meshes of their own, and each method has one cutoff for them and the slab. Atoms count as bonded within 1.22 times the sum of their covalent radii plus 0.1 Å, and hollows of different stacking aren't told apart. Wavenumbers are with the slab held still, so by the reduced mass the stretch of a bond to one of its atoms is too low, by up to about half where that atom is much the lighter.", "search": "The learned potential PET-MAD relaxed 112 starts, which were made by docking it at random sites. It then tried 96 changes to the lowest. Another learned potential relaxed 144 more starts. DFT relaxed 5 of the proposed structures. Its state came from none of those searches' starts, but from a second search or a saddle's descent.", "known_errors": ["Against 9 binding energies of H, O and small molecules on Ru, Rh and Ir, derived from measurements, the mean absolute error was 0.33 eV (29% of the mean size) in rev-vdW-DF2, 0.49 (43%) in r²SCAN+rVV10, 0.33 (29%) in optB88-vdW and 0.29 (25%) in RPBE. In rev-vdW-DF2, all of them were too strong. RPBE's error is mostly that of NH₃ and two alkanes, which it binds too weakly or not at all. In rev-vdW-DF2, 7 differences between them of over 0.2 eV (0.61 on average) were 25% off, and 100% had the right sign. So rev-vdW-DF2 missed our pass mark (0.2 eV and 25%, with differences under 50% off and 85% right in sign). Trends between faces are barely tested. No measured case had a halogen, a precursor or a large ligand, or was on Mo or a compound.", "In all 26 whole reactions that were checked against tabulated enthalpies (of metal halides, carbonyls and RuO₄), all four methods put the way from the gaseous precursor to the film too far uphill, by a mean 1.6 to 1.9 eV a molecule (47% to 57% of the mean size). Their spread doesn't show this error, and how it's shared among the steps is unknown.", "A random 75 early fragments were searched again, about three times as hard and from another seed. In rev-vdW-DF2 that found a state over 0.1 eV lower (3% of a mean formation energy) in 6 of them, by at most 0.8 eV. The larger ones among them had had about 50 to 65 starts on PET-MAD, where later ones have 112."], "first_starts_that_became_something_else_on_PET-MAD": {"HfCp2* + NH3*": 32, "HfH(cyclo[CCHCHCHCH])(NH3)(Cp)*": 2}, "formation_energy_eV": {"reaction": "Hf(solid) + 10 CH4(g) + NH3(g) → Hf(NH3)Cp2* + 15 H2(g)", "rev-vdW-DF2": 8.24, "r²SCAN+rVV10": 8.83, "optB88-vdW": 7.96, "RPBE": 12.2, "range": "4.24 eV, 46% of their mean size (0.87 eV without RPBE)", "signs": "agree"}, "in_rev-vdW-DF2": {"bonded": "Hf to 4 Hf and 1 N; C to 1 Hf (×3); H to 1 Hf; C to 2 Hf (×3)", "bonds_to_the_slab_Å": {"Hf1–N(s)": [2.19], "Hf1–Hf(s)": [3.11, 3.17, 3.19, 3.26], "C4–Hf(s)": [2.65], "H5–Hf(s)": [2.29], "C12–Hf(s)": [2.47, 2.5], "C14–Hf(s)": [2.37, 2.65], "C16–Hf(s)": [2.48], "C18–Hf(s)": [2.49], "C20–Hf(s)": [2.37, 2.59]}, "own_bonds_Å": {"Hf1–C2": 2.48, "Hf1–C4": 2.43, "C2–C4": 1.44, "Hf1–C6": 2.52, "C4–C6": 1.44, "Hf1–C8": 2.6, "C6–C8": 1.42, "Hf1–C10": 2.58, "C2–C10": 1.42, "C8–C10": 1.42, "C12–C14": 1.5, "Hf1–C16": 2.35, "C14–C16": 1.52, "Hf1–C18": 2.37, "C16–C18": 1.55, "C12–C20": 1.5, "C18–C20": 1.53, "Hf1–N22": 2.4}, "bader_charge_e": -1.27, "bader_charges_e": {"Hf1": 1.67, "C2": -0.15, "C4": -0.33, "C6": -0.17, "C8": -0.13, "C10": -0.14, "C12": -0.36, "C14": -0.34, "C16": -0.49, "C18": -0.48, "C20": -0.36, "N22": -1.1}, "work_function_eV": {"clean": 2.87, "with_it": 2.66}, "d_band_centre_of_the_bonded_atoms_when_clean_eV": 1.44, "largest_move_of_a_slab_atom_Å": 0.31, "wavenumbers_cm-1": "61 81 101 111 125 132 156 176 192 227 233 244 264 268 284 301 309 346 376 465 530 562 582 585 594 687 712 715 724 756 764 791 800 808 825 837 870 870 899 906 925 952 963 1002 1017 1034 1037 1049 1098 1131 1168 1176 1208 1222 1230 1256 1315 1356 1403 1407 1558 1588 2842 2895 2911 2922 2940 2955 3111 3124 3135 3139 3217 3290 3403", "poses_and_their_eV_above_it_on_the_structures_mesh": [["Hf to 4 Hf and 1 N; C to 1 Hf (×3); H to 1 Hf; C to 2 Hf (×3)", 0.0], ["Hf to 4 Hf and 1 N; C to 1 Hf (×3); C to 2 Hf", 0.86], ["C to 1 Hf (×4)", 1.26], ["C to 1 Hf (×3)", 1.7]], "structure_Å": "Hf1 0.00 0.00 2.16; C2 -0.03 -2.14 3.42; H3 0.80 -2.81 3.28; C4 -1.20 -2.07 2.58; H5 -1.55 -2.93 1.97; C6 -2.07 -1.07 3.13; H7 -3.06 -0.82 2.76; C8 -1.43 -0.52 4.27; H9 -1.82 0.27 4.90; C10 -0.18 -1.17 4.45; H11 0.55 -0.96 5.23; C12 4.40 0.99 1.99; H13 5.27 1.18 2.64; C14 3.27 1.96 2.04; H15 3.43 2.90 2.60; C16 1.99 1.23 2.42; H17 1.64 1.62 3.40; C18 2.33 -0.28 2.43; H19 2.21 -0.78 3.40; C20 3.80 -0.39 2.02; H21 4.35 -1.15 2.61; N22 -0.82 2.09 3.02; H23 -0.65 2.80 2.29; H24 -0.35 2.41 3.88; H25 -1.83 2.09 3.20; Hf(s) -1.02 -2.04 -0.07; Hf(s) 2.24 -1.22 0.13; Hf(s) -1.83 1.14 -0.08; Hf(s) 1.45 1.94 0.11; N(s) 0.21 -0.04 -0.02; Hf(s) 4.42 2.57 0.06; Hf(s) 5.15 -0.38 0.07"}, "doubts": ["Some of these results are doubtful; see the notes after them."], "notes_on_the_results": {"doubts": ["In DFT 1 of its 5 starts didn't stay whole, and the lowest of those became HfCp2* + NH3*, so this minimum may be a high and short-lived one, whose energy is no guide to how strongly the face binds it."]}, "run_times": ["a search for a fragment's poses with the learned potential PET-MAD (145 atoms): 1,808 s on 16 vCPUs (Intel Xeon).", "relaxations with a learned potential, and not DFT (145 atoms): 33 s on one shared H100.", "rev-vdW-DF2 relaxation of a slab, 6 runs (120 to 145 atoms): 125 to 4,274 s each on 16 vCPUs (AMD EPYC, Intel Xeon).", "a run of the DFT code that needed more memory, 2 runs (120 to 145 atoms): 262 to 345 s each on 16 vCPUs (AMD EPYC).", "rev-vdW-DF2 single point on a slab, with a search for lower electronic states, 2 runs (120 to 145 atoms): 1,102 to 1,766 s each on 32 vCPUs (Intel Xeon).", "r²SCAN+rVV10 single point on a slab, with a search for lower electronic states, 2 runs (120 to 145 atoms): 605 to 994 s each on 16 vCPUs (AMD EPYC, Intel Xeon).", "optB88-vdW single point on a slab, with a search for lower electronic states, 2 runs (120 to 145 atoms): 286 to 323 s each on 16 vCPUs (Intel Xeon).", "RPBE single point on a slab, with a search for lower electronic states, 2 runs (120 to 145 atoms): 226 to 266 s each on 16 vCPUs (AMD EPYC, Intel Xeon).", "rev-vdW-DF2 single point on a slab, with a search for lower electronic states (120 atoms): 122 s on 16 vCPUs (AMD EPYC).", "rev-vdW-DF2 force constants of an adsorbate by finite differences in the DFT code, 5 runs (145 atoms): 1,680 to 2,831 s each on 16 vCPUs (AMD EPYC, Intel Xeon)."]}